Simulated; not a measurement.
{"property": "adsorption energy", "adsorbate": "SiH2Cl2", "adsorbate_name": "dichlorosilane", "adsorbate_formula": "H2Cl2Si", "surface": "bare CoSi₂(111), ending in a Si–Co–Si trilayer", "series": ["Adsorption of the chlorosilanes on bare CoSi₂(111), ending in a Si–Co–Si trilayer, changing the number of Cl", "Adsorption of the disubstituted silanes, SiH2X2, on bare CoSi₂(111), ending in a Si–Co–Si trilayer, changing the group X", "Adsorption of SiH2Cl2 on bare silicides and aluminides, changing the compound"], "definition": "The energy of the slab with one adsorbate, less those of the relaxed clean slab and the free adsorbate, so that a negative one means binding. It has no zero-point, thermal or spin–orbit term.", "method": "Plane-wave PAW DFT, with a dipole correction and Gaussian smearing of 0.2 eV, extrapolated to none. r²SCAN+rVV10 relaxed the slabs at a cutoff of 570 eV with a shifted 3×3 mesh. rev-vdW-DF2 and vdW-DF2 each relaxed the lowest structure and its references again, with no search of its own (so a looser form may be lower in it) and with the slab scaled to its own lattice, at 510 eV (570 for vdW-DF2). The free adsorbate is in a box, at Γ with 0.01 eV of smearing. The DFT code's cutoffs are the middle of a smooth edge, and its single points have its search for lower electronic states. The slab's runs have no spin.", "slab": "The slab was cut from the bulk crystal, with 3 Si–Co–Si trilayers. The lowest is held at the bulk's places. Its cell has 54 Si and 27 Co, and one adsorbate on one side, which is 0.91 per nm².", "search": "The learned potential PET-MAD with D3 and another learned potential proposed poses from 208 starts and 48 further moves. DFT took a few steps in 13 trials, and went on to relax 5. The search was for the whole molecule, and didn't look for its reactions, whose products may lie much lower. Starts were put in contact, so a barrier may lie between the gas and a structure here.", "known_errors": "This sort of face wasn't checked against measurements. On others r²SCAN+rVV10 mostly bound small adsorbates too strongly, with mean errors of 23% for atoms, radicals and CO on bare metals, 31% for other molecules there and 41% on bare conducting compounds. Against the RPA on its own structures, on Cu, Ru, Mo and TiN, r²SCAN+rVV10 bound molecules more strongly by 0.42 eV on average (44%, in 38 cases), and atoms and radicals by 0.45 eV (12%, in 17). rev-vdW-DF2 did so by 21% and 13%. In 70 random cases, two searches that were at least as thorough as this one differed by over 0.05 eV in five (by up to 1.2 eV, or about 50%), and in a sixth only one of them found a minimum with the molecule whole. So a lower structure is missed in a few per cent or more. In 25 cases, 1.3 to 2 times the area moved the energy by 0.02 eV on average (1%), and 0.19 at most. On ten metallic faces two more held layers moved CO's and O's energies by 0.06 eV on average (2%), and by 0.13 at most.", "adsorption_energy_eV": {"r²SCAN+rVV10": -0.36, "rev-vdW-DF2": -0.34, "vdW-DF2": -0.33}, "agreement": "The 3 functionals agree on the sign. They span 0.03 eV, or 8% of r²SCAN+rVV10's value.", "lower_product_from_another_start": {"about": "So in r²SCAN+rVV10 the whole adsorbate is at best metastable. The barrier to this wasn't calculated and may be high, and other products may lie lower.", "binding": "It is split into ClH2Si (bonded to the surface's Co and Si) and Cl (bonded to the surface's Co and Si). Within the adsorbate 1 Si–Cl bond opened.", "energy_from_the_same_zero_eV": {"r²SCAN+rVV10": -1.48, "rev-vdW-DF2": -1.11, "vdW-DF2": -0.03}}, "in_r²SCAN+rVV10": {"geometry": {"about": "A bond here is a distance within 0.4 Å of the sum of two covalent radii, or 0.3 Å with H.", "binding": "No atom of it is within bonding distance of the surface, and it has no ordinary hydrogen bond.", "pair_that_comes_nearest_to_a_bond_ang": {"adsorbate Cl to surface Si": 3.76}, "height_of_its_lowest_Cl_over_the_outermost_Si_ang": 3.3, "its_most_changed_bonds_free_and_adsorbed_ang": {"Si–Cl": [[2.04, 2.044], [2.04, 2.043]], "Si–H": [[1.473, 1.476], [1.473, 1.473]]}, "largest_move_in_the_slab_but_for_H_ang": {"Co": 0.03}, "shortest_distance_to_its_periodic_images_ang": 7.91}, "parts_of_the_energy_eV": {"straining_the_slab": 0.0, "straining_the_adsorbate": 0.0, "joining_the_two_in_those_shapes": -0.36}, "rVV10's_term_within_the_whole_eV": -0.25, "bader_charges_e": {"net_on_the_adsorbate's_atoms": -0.04}, "dipole_of_the_free_adsorbate_debye": 1.12, "work_function_clean_and_covered_eV": [5.33, 5.14], "vibrations": {"about": "Harmonic and unscaled. The slab is fixed. Modes against the surface are rough, and those under 100 cm⁻¹ aren't listed.", "free_per_cm": [2277, 2264, 956, 874, 713, 596, 584, 522, 186], "adsorbed_per_cm": [2273, 2247, 942, 859, 707, 587, 571, 516, 185], "change_of_zero_point_energy_on_adsorption_eV": 0.01}, "other_relaxed_structures": [{"binding": "No atom of it is within bonding distance of the surface, and it has no ordinary hydrogen bond.", "energy_from_the_same_zero_eV": -0.33}], "structure": {"about": "In Å, from the slab's nearest atom, with z along the outward normal.", "cell_ang": [[11.259, 0.0, 0.0], [-5.629, 9.75, 0.0], [0.0, 0.0, 29.0]], "adsorbate": ["Si -0.36 -1.95 3.66", "H -1.35 -1.37 2.74", "H -0.71 -1.74 5.08", "Cl 1.45 -1.08 3.31", "Cl -0.25 -3.96 3.32"], "nearest_atoms_of_the_slab": ["Si 0.00 0.00 0.00", "Si -1.88 -3.25 0.00", "Co 0.00 -2.17 -0.67", "Si -3.75 0.00 0.03", "Si 1.87 -3.25 0.01", "Si 3.75 0.00 0.02", "Si 0.00 -6.50 0.02", "Co -1.88 1.08 -0.63", "Co -3.75 -2.17 -0.63", "Si -1.88 -1.08 -1.44"]}}, "as_the_other_functionals_relaxed_it": {"rev-vdW-DF2": {"lattice_longer_by_percent": 0.8, "distance_from_its_Cl_to_Si_ang": 3.72}, "vdW-DF2": {"lattice_longer_by_percent": 3.1, "distance_from_its_Cl_to_Si_ang": 4.0}}, "orbital_levels_from_the_vacuum_eV": {"about": "An empty level within 1.2 eV of the vacuum is left out.", "r²SCAN+rVV10": {"free_adsorbate": {"highest_filled": -8.08}}}, "runs_below": "They are those on the slab with its adsorbate, and any that ran out of memory. The references' had like inputs, and are left out with their warnings. The first steps were stopped after six on purpose, which the DFT code can call a failure.", "run_times": ["relaxations with a learned potential, and not DFT (86 atoms): 11 s on one shared H100.", "search for poses with the learned potential PET-MAD-S 1.6.0 and D3 (86 atoms): 1,556 s on 16 vCPUs (AMD EPYC).", "r²SCAN+rVV10 first steps from several poses in the DFT code, 4 runs (86 atoms): 698 to 1,465 s each on 8 vCPUs (AMD EPYC).", "r²SCAN+rVV10 relaxation, 5 runs (86 atoms): 155 to 620 s each on 8 vCPUs (AMD EPYC).", "r²SCAN+rVV10 forces at displaced structures, for vibrations, in the DFT code (86 atoms): 4,132 s on 8 vCPUs (AMD EPYC).", "r²SCAN+rVV10 single point, 5 runs (86 atoms): 348 to 470 s each on 8 vCPUs (AMD EPYC).", "rev-vdW-DF2 relaxation, 2 runs (86 atoms): 172 to 291 s each on 8 vCPUs (AMD EPYC).", "rev-vdW-DF2 single point, 2 runs (86 atoms): 70 to 72 s each on 8 vCPUs (AMD EPYC).", "vdW-DF2 relaxation, 2 runs (86 atoms): 335 to 862 s each on 8 vCPUs (AMD EPYC).", "vdW-DF2 single point, 2 runs (86 atoms): 98 to 116 s each on 8 vCPUs (AMD EPYC)."]}